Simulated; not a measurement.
{"formula": "ZrSnS3", "space_group": "Pnma", "property": "a calculation that gave no result", "of": "relaxed structure and ground state", "method": {"name": "AM05", "program": "VASP 6.6.1", "in_general": "The crystal is relaxed with density functional theory in VASP, a plane-wave PAW code, using AM05, a GGA functional, with spin. DFT starts from a learned potential's guess (PET-MAD or PET-OMat) where that lies near the starting structure, and from the starting structure too where the guess goes far. A few collinear magnetic orders are tried wherever a moment survives, and the relaxation keeps the starting symmetry unless such an order lowers it. All this is at 0 K, for perfectly ordered crystals, without zero-point energy, spin–orbit coupling, a Hubbard U or long-range dispersion forces. VASP gives the energies, forces and stresses, and our own optimiser moves the atoms and the cell, with the stress corrected for the finite cutoff."}, "notes": ["Its times may leave out other runs that it had begun."], "structure": {"relaxed_in": null, "starting_structure": "a measured one from the Crystallography Open Database", "before_relaxation": {"space_group": "Pnma", "cell": {"a": 9.188, "b": 3.717, "c": 13.839}, "sites": [["Zr", "4c", 0.1638, 0.25, 0.0495], ["Sn", "4c", 0.0367, 0.25, 0.6715], ["S", "4c", 0.0123, 0.25, 0.8924], ["S", "4c", 0.1682, 0.25, 0.4918], ["S", "4c", 0.2742, 0.25, 0.2166]]}}, "notes_on_the_results": {"notes": ["The electrons did not reach self-consistency."]}, "run_times": {"this_calculation": ["VASP, AM05 single point, with its SCF unconverged, 4 runs (20 atoms, 12 k-points, spin-polarised, light settings): 15 to 24 min each on 32 vCPUs (AMD EPYC), summing to 76 min.", "VASP, check of an input that wasn't run, unfinished, 2 runs: 1 to 2 s each on 32 vCPUs (AMD EPYC).", "Together these used 40 vCPU-hours."]}}